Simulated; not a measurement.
{"formula": "AlF3", "space_group": "Cmmm", "property": "orbital make-up of the electronic states", "method": {"name": "r²SCAN, with Löwdin's projections of the states", "program": "our DFT code", "known_error": "In our tests on 61 crystals, our DFT code and VASP agreed within 0.05 eV on a centre and 1 point on a share nine times in ten, but another choice of orbitals often changes a share by 10 to 60% of itself, and typically moves a centre by 0.1 eV, or by 0.3 for an early metal's d and 0.7 for a metal's p."}, "notes": ["Our DFT code projects the states on free atoms' orbitals, made orthogonal by Löwdin's method, and our own script averages over energy, so counts and shares are approximate.", "A shell's centre is the mean energy of the middle 80% of its filled states, over all its element's atoms, and its marks are the means around their 10% and 90% points. Its count includes its share of the bonds, so a formally empty shell has one too.", "What a shell has below the lowest energy that is counted, as in the 2s bands of N, O and F, is left out, so its count can be short.", "Energies are from the valence-band top, and states are counted down to −12 eV. A shell may have gaps between its marks, so its centre is a mean and needn't be a level. Weight in a distant band can pull a mark far out, and the centre too.", "The shares of the highest filled and the lowest empty state are means over any states that are degenerate with them. Those within 0.3 eV can differ, since a flatter band nearby can outweigh that state.", "The remaining notes are on the crystal's structure and ground state.", "The gap of a halide in r²SCAN is typically 25 to 35% too narrow, by our tests."], "caution": "Some of these results are doubtful; see the notes after them.", "structure": {"cell": {"a": 5.273, "b": 10.473, "c": 3.597}, "sites": [["Al", "4i", 0, 0.1346, 0], ["F", "4e", 0.25, 0.25, 0], ["F", "4g", 0.2197, 0, 0], ["F", "4j", 0, 0.1383, 0.5]], "relaxed_in": "r²SCAN", "starting_structure": "a calculated one from the Materials Project"}, "values": {"filled_shells": {"Al 3p": {"electrons_per_atom": 0.5, "centre_eV": -3.57, "lower_mark_eV": -5.0, "upper_mark_eV": -2.0}, "F 2p": {"electrons_per_atom": 5.7, "centre_eV": -2.07, "lower_mark_eV": -4.6, "upper_mark_eV": -0.5}}, "shares_within_0.3_eV_of_the_valence_band_top_percent": {"F 2p": 100}, "shares_within_0.3_eV_of_the_conduction_band_bottom_percent": {"Al 3p": 10, "F 2p": 2, "the rest": 88}, "shares_of_the_highest_filled_state_percent": {"F 2p": 100}, "shares_of_the_lowest_empty_state_percent": {"F 2p": 1, "the rest": 98}}, "ground_state": {"method": "r²SCAN", "program": "our DFT code", "energy_above_hull_meV_per_atom": 50, "magnetic_order": "none"}, "notes_on_the_results": {"notes": ["The rest of the states lies in shells that aren't named, such as most elements' outer s, or in no orbital, as between the atoms. At the conduction-band bottom it is so large that the named shells are a poor description.", "The remaining notes are on the crystal's structure and ground state.", "The crystal's relaxation began in space group P-1 with 8 atoms in the primitive cell, and ended within 0.03 Å of the higher symmetry of space group Cmmm.", "The crystal lies 50 meV per atom above another structure of this formula, a measured one (COD 1000467) in space group R-3c."]}, "run_times": {"this_property": ["Our DFT code, r²SCAN single point with density of states (8 atoms, 210 k-points, 2,112-point k-mesh for the density of states): 11 s on 16 vCPUs (AMD EPYC)."]}}